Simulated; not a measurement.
{"formula": "La2AgSi2", "space_group": "P4/mbm", "property": "relaxed structure and formation energy", "method": {"name": "r²SCAN", "program": "dft", "known_error": "On alloys and other crystals with few anions or none in our tests, it missed measured formation enthalpies by 0.05 eV per atom and volumes by 1.5% on average. Its competing phases and elements may have used any of our builds. Put on one zero, their energies agreed within 0.13 meV per atom in nine of ten, but about one magnetic run in fifty ended in another state."}, "notes": ["A learned potential took the relaxation's first steps, and DFT finished it. No distortion of lower symmetry was looked for, except any that an order of spins or orbitals brings, so the crystal may be unstable against one.", "The hull is built from a list of measured and predicted phases of these elements, in the same method. Most of those were relaxed by a learned potential and then loosely by DFT, which in a few left the potential's cell as it was.", "In our tests the cohesive energies of 22 transition metals missed by 0.4 eV per atom on average, and a compound carries its elements' errors in proportion.", "The states at the Fermi level are averaged over about 0.1 eV.", "The formation energy is relative to double hcp La, fcc Ag and diamond Si."], "structure": {"cell": {"a": 7.38, "c": 4.512}, "sites": [["La", "4g", 0.1791, 0.6791, 0], ["Ag", "2b", 0, 0, 0.5], ["Si", "4h", 0.3853, 0.8853, 0.5]], "relaxed_in": "r²SCAN", "before_relaxation": {"source": "a calculated one from the Alexandria database", "space_group": "P4/mbm", "cell": {"a": 7.361, "c": 4.503}, "sites": [["La", "4g", 0.1786, 0.6786, 0], ["Ag", "2b", 0, 0, 0.5], ["Si", "4h", 0.384, 0.884, 0.5]]}}, "values": {"formation_energy_eV_per_atom": -0.618, "energy_above_hull_meV_per_atom": 79, "cohesive_energy_eV_per_atom": 4.63, "band_gap_eV": 0.0, "states_at_fermi_level_per_eV_per_atom": 0.6, "unenhanced_sommerfeld_coefficient_mJ_per_K2_per_mol_of_atoms": 1.42, "density_g_per_cm3": 5.97, "volume_Å3_per_atom": 24.57, "magnetic_order": "none", "dimensions_of_bonding": 3, "is_polar": false, "nearest_neighbours_Å": {"Si–Si": 2.39, "Ag–Si": 2.97, "La–Si": 3.12}, "neighbours": {"La": "6 Si (2 at 3.12 and 4 at 3.16 Å), 4 Ag at 3.53 Å and 5 La (1 at 3.74 and 4 at 3.84 Å)", "Ag": "4 Si at 2.97 Å and 8 La at 3.53 Å", "Si": "1 Si at 2.39 Å, 2 Ag at 2.97 Å and 6 La (2 at 3.12 and 4 at 3.16 Å)"}, "lowest_mixture_of_other_formulas": [{"formula": "LaAgSi", "space_group": "P6_3/mmc", "share_of_atoms": 0.6, "formation_energy_eV_per_atom": -0.622, "structure_is_by_analogy": true}, {"formula": "LaSi", "space_group": "Cmcm", "share_of_atoms": 0.4, "formation_energy_eV_per_atom": -0.809, "structure_is_from": "the Materials Project"}], "energy_above_that_mixture_meV_per_atom": 79}, "notes_on_the_results": {"notes": ["Another structure of this formula, one from Alexandria in space group C2/m, lies 52 meV per atom below the crystal. That structure has a formation energy of −0.670 eV per atom and 24.5 Å³ per atom, and is listed with 10 atoms in its primitive cell. On its own mesh of k-points, that structure's gap is zero in r²SCAN.", "No lower state came from starting with parallel or opposed spins."]}, "run_times": {"relaxation_and_ground_state": ["The learned potential PET-MAD, first guess at the structure, which DFT may not use (10 atoms): 21 s on 4 vCPUs (Intel Xeon).", "r²SCAN single point, 10 runs: from 9 s to 73 s (both of those: 10 atoms, 128 k-points, spin-polarised, light settings) on 4 vCPUs (AMD EPYC), summing to 4.8 min.", "r²SCAN single point (20 atoms, 64 k-points, spin-polarised, light settings): 30 s on 16 vCPUs (AMD EPYC).", "r²SCAN relaxation, 2 runs (10 atoms): 7 s (160 k-points, 6 steps) and 10 s (350 k-points, 5 steps) on 16 vCPUs (AMD EPYC).", "r²SCAN single point with band energies (10 atoms, 180 k-points, bands at 118 k-points): 9 s on 16 vCPUs (AMD EPYC).", "Together these used 35 vCPU-minutes."]}}